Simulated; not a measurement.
{"formula": "Sr2CoTeO6", "space_group": "P-1", "property": "effective masses", "method": {"name": "r²SCAN+U without spin–orbit coupling or phonons, as the bare bands' conductivity masses, averaged over each edge's carriers at 300 K", "program": "The DFT code and BoltzTraP2 26.3.1"}, "notes": ["A carrier's mass is the harmonic mean over directions.", "The distance to the next band is the least at one k-point, among the states within 0.1 eV of the edge.", "The moments are held in their order, which a real crystal may have lost at 300 K. Another order, even of nearly the same energy, can halve or double a heavy mass.", "These masses can depend strongly on the U, and with the same U two codes differed by a quarter in one of our tests. Real carriers in such a crystal may hop as small polarons, which are left out.", "The remaining notes are on the crystal's structure and ground state.", "In our tests on oxides, the gap in r²SCAN with a U missed measured ones by 0.5 eV on average, and was about as often too wide as too narrow.", "r²SCAN+U can choose the wrong magnetic order, or give one to a crystal that really has none.", "With a U, an order of the d orbitals can distort a crystal far more than it really does."], "caution": "Some of these results are doubtful; see the notes after them.", "values": {"electron_mass_mₑ": 0.43, "electron_masses_by_direction_mₑ": {"at 18° from b": 0.38, "at 5° from the normal to the ab plane": 0.44, "at 13° from [1−10]": 0.45}, "electron_density_of_states_mass_mₑ": 0.42, "effective_density_of_conduction_states_at_300_K_per_cm3": 6.8e+18, "distance_to_the_next_conduction_band_of_its_spin_eV": 0.87, "hole_mass_mₑ": 3.4, "hole_masses_by_direction_mₑ": {"at 18° from [1−10]": 2.5, "at 23° from the normal to the ab plane": 3.6, "at 17° from [11−1]": 4.9}, "hole_density_of_states_mass_mₑ": 3.2, "effective_density_of_valence_states_at_300_K_per_cm3": 1.4e+20, "distance_to_the_next_valence_band_of_its_spin_eV": 0.04}, "structure": {"cell": {"a": 5.603, "b": 5.613, "c": 5.614, "alpha": 60.35, "beta": 60.73, "gamma": 60.29}, "sites": [["Sr", "2i", 0.2481, 0.2507, 0.2528], ["Co", "1a", 0, 0, 0], ["Te", "1h", 0.5, 0.5, 0.5], ["O", "2i", 0.2196, 0.3017, 0.7203], ["O", "2i", 0.2454, 0.7829, 0.6956], ["O", "2i", 0.3176, 0.7368, 0.2037]], "relaxed_in": "r²SCAN+U (U = 2.3 eV on Co)", "starting_structure": "a calculated one from the Alexandria database"}, "ground_state": {"method": "r²SCAN+U", "program": "dft", "energy_above_hull_meV_per_atom": 0, "magnetic_order": "antiferromagnetic"}, "notes_on_the_results": {"notes": ["The magnetic cell is twice as large as the crystal's primitive cell. That folds the bands, so the next band can be the same one, brought from another wavevector.", "The remaining notes are on the crystal's structure and ground state.", "The crystal's relaxation began in space group C2/m with 10 atoms in the primitive cell, and didn't keep that symmetry."], "on_the_method": {"known_error": "We have no test on magnets or on bands as narrow as its holes', whose masses depend strongly on the functional and the U, and whose real carriers often hop as small polarons."}}, "run_times": {"this_property": ["r²SCAN+U single point with band energies, 5 runs (20 atoms, 196 k-points, spin-polarised): from 43 s (bands at 270 k-points) to 89 s (bands at 110 k-points) on 16 vCPUs (AMD EPYC), summing to 5.0 min.", "BoltzTraP2, band interpolation and Boltzmann transport (20 atoms, 8 bands, 641 irreducible k-points): 8 s on 4 vCPUs (Intel Xeon).", "Together these used 81 vCPU-minutes."]}}